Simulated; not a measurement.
{"formula": "AgInF4", "space_group": "P2_1/c", "property": "dielectric response", "method": {"name": "r²SCAN perturbation theory, at 0 K", "program": "dft", "known_error": "In our tests against measurements, in r²SCAN, electronic permittivities under 5, in transition metals' compounds, were typically 10% off (4 crystals), and static ones under 20 were 4% off (85, mostly measured at room temperature)."}, "notes": ["In our tests on crystals that have gaps under 1.5 eV and no Pb or Bi, the electronic permittivity was up to 40% off.", "The indices and the reflectance, at normal incidence, hold well below the gap and above the vibrations, and the polarisability is by Clausius and Mossotti's relation. A single permittivity is a mean over directions, and the single index and the reflectance follow from the mean electronic permittivity. The principal indices are listed lowest first, and the birefringence is their spread.", "Tensors have x along a and y in the plane of a and b, and a Born tensor is that of the atom at its site's listed position, with a row for each direction of the field. An element's sites are numbered in the structure's order.", "The listed frequencies are harmonic, at Γ and transverse, with each degenerate set given once. Stability away from Γ wasn't calculated.", "The remaining notes are on the crystal's structure and ground state.", "r²SCAN puts Cu's and Ag's filled d levels too high, so such a compound's gap is typically 1 to 2 eV too narrow, and can close."], "caution": "Some of these results are doubtful; see the notes after them.", "structure": {"cell": {"a": 5.882, "b": 5.336, "c": 5.649, "beta": 97.83}, "sites": [["Ag", "2a", 0, 0, 0], ["In", "2d", 0.5, 0, 0.5], ["F", "4e", 0.1866, 0.1479, 0.3856], ["F", "4e", 0.384, 0.6804, 0.2945]], "relaxed_in": "r²SCAN", "starting_structure": "a calculated one from the Open Quantum Materials Database"}, "values": {"static_permittivity": 12.9, "electronic_permittivity": 2.63, "ionic_permittivity": 10.2, "refractive_index": 1.62, "principal_refractive_indices": [1.605, 1.623, 1.64], "birefringence": 0.035, "reflectance_below_the_gap": 0.056, "electronic_polarisability_Å3_per_formula_unit": 7.39, "static_permittivity_tensor": [[15.5, 0, -3.7], [0, 12.2, 0], [-3.7, 0, 10.9]], "electronic_permittivity_tensor": [[2.63, 0, 0.06], [0, 2.63, 0], [0.06, 0, 2.64]], "born_charges_e": [{"site": "Ag", "mean": 1.33, "tensor": [[1.26, 0.33, 0.04], [0.27, 1.34, 0.03], [0, 0.01, 1.4]]}, {"site": "In", "mean": 3.25, "tensor": [[3.17, 0.01, 0.08], [0.1, 3.28, -0.22], [0.14, 0.02, 3.3]]}, {"site": "F1", "mean": -1.1, "tensor": [[-1.22, 0.27, -0.2], [0.3, -1.04, -0.04], [-0.17, -0.11, -1.05]]}, {"site": "F2", "mean": -1.19, "tensor": [[-1.0, 0.05, 0.14], [-0.01, -1.27, -0.41], [0.1, -0.45, -1.3]]}], "infrared_active_frequencies_cm-1": [29, 35, 49, 55, 80, 83, 101, 135, 139, 147, 163, 174, 195, 239, 280, 291, 310, 444, 462, 499, 503], "permittivity_that_each_adds": [1.23, 3.01, 0.88, 0.5, 1.34, 0.09, 0.22, 0.7, 0.41, 0.12, 0.02, 0.33, 0.0, 0.44, 0.12, 0.08, 0.23, 0.17, 0.15, 0.02, 0.16], "other_optical_frequencies_cm-1": [83, 128, 142, 167, 182, 248, 269, 284, 376, 381, 479, 533], "highest_polar_longitudinal_frequency_cm-1": 555}, "ground_state": {"method": "r²SCAN", "program": "dft", "energy_above_hull_meV_per_atom": 18, "magnetic_order": "none"}, "notes_on_the_results": {"notes": ["The least direct gap is only 1.21 eV in r²SCAN, whose gaps are usually too narrow, so the electronic permittivity and the figures that grow with it may be too large. In our tests r²SCAN's ε∞ was 7% above measurement in GaAs, but 29% in Cu₂O, whose band edge has d states.", "Of the 10.2 that the ions add to the mean permittivity, 3.01 comes from the vibration at 35 cm⁻¹ (kinetic energy 77% Ag and 16% F), 1.34 from that at 80 cm⁻¹ (51% F, 30% In and 19% Ag) and 1.23 from that at 29 cm⁻¹ (89% Ag). The polar vibrations' mean frequency, weighted by what each adds and taken over inverse squares, is 46 cm⁻¹.", "The lowest optical vibration's kinetic energy is 89% Ag, and the highest one's 100% F.", "The structure's symmetry forbids piezoelectricity."]}, "run_times": {"this_property": ["r²SCAN DFPT Γ-point phonons, permittivity and Born charges with their ground state (12 atoms, 126 k-points, further k-points of its own for the field's response): 63 s on 16 vCPUs (AMD EPYC)."]}}